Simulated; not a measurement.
{"formula": "LiPbMnCl6", "space_group": "P-31c", "property": "plasma frequency and Fermi velocity", "method": {"name": "r²SCAN+U (U = 1.7 eV on Mn)", "program": "The DFT code and BoltzTraP2 26.3.1", "known_error": "In our tests on 28 metals, its plasma frequencies missed the measured ones by 13% in the median and were mostly too high, most of all in the magnets Fe and FeSn, at 1.7 and 2.6 times the measured."}, "notes": ["BoltzTraP2 interpolated the bands from 1095 irreducible k-points. The sums over the Fermi surface are at 300 K, without spin–orbit coupling. The plasma frequency is Drude's, unscreened. All electrons are taken to have one mean free path λ, which isn't calculated. Correlations that make electrons heavier are left out.", "These figures depend on the U, and this method can leave a real Mott insulator metallic.", "These are the figures of the magnetic order that is given, and can change much with that order.", "The remaining notes are on the crystal's structure and ground state.", "r²SCAN+U can choose the wrong magnetic order, or give one to a crystal that really has none."], "caution": "The crystal's structure or ground state is in some doubt; see the notes after the results.", "structure": {"cell": {"a": 6.433, "c": 12.224}, "sites": [["Li", "2c", "1/3", "2/3", 0.25], ["Pb", "2b", 0, 0, 0], ["Mn", "2d", "2/3", "1/3", 0.25], ["Cl", "12i", 0.0137, 0.3682, 0.6361]], "relaxed_in": "r²SCAN+U (U = 1.7 eV on Mn)", "starting_structure": "a calculated one from the Alexandria database"}, "values": {"plasma_frequency_eV": 0.75, "rms_fermi_velocity_1e5_m_per_s": 1.14, "resistivity_times_mean_free_path_1e-16_ohm_m2": 111, "lowest_plasma_frequency_eV": 0.65, "highest_plasma_frequency_eV": 0.92, "resistivity_times_mean_free_path_along_best_axis_1e-16_ohm_m2": 74.7, "resistivity_times_mean_free_path_along_worst_axis_1e-16_ohm_m2": 147, "spin_polarisation_of_current_percent": 100}, "ground_state": {"method": "r²SCAN+U", "program": "dft", "energy_above_hull_meV_per_atom": 43, "magnetic_order": "ferromagnetic"}, "notes_on_the_results": {"notes": ["The plasma frequency is 0.65 eV in the ab plane and 0.92 along c, with a root mean square of 0.75.", "The resistivity times λ is 147 × 10⁻¹⁶ Ω m² in the ab plane and 74.7 along c, with a harmonic mean of 111.", "The mean plasma frequency is 0.75 eV for the majority spin and 0.00 eV for the minority spin, which add in squares. In these sums the two spins have 0.41 and 0.00 states per eV and atom. With one relaxation time, the current's spin polarisation is 100%, in favour of the majority spin.", "The remaining notes are on the crystal's structure and ground state.", "The Mn ions lie on a symmetry axis and, by a rough count from the net moment, may have their d level partly filled. Uniform strains that split it led to no clearly lower state, but no run started from a Jahn–Teller distortion that alternates from ion to ion. So r²SCAN+U could have missed a gap that needs such a distortion, or an order of the orbitals or charges.", "The crystal comes out as a metal with its U, which suits insulators: a U favours moments, and an order of charges or orbitals that would open a gap can be missed."]}, "run_times": {"this_property": ["r²SCAN+U single point with band energies, 11 runs (18 atoms, 256 k-points, spin-polarised): from 35 s (bands at 28 k-points) to 1.7 min (bands at 429 k-points) on 16 vCPUs (Intel Xeon), summing to 14 min.", "BoltzTraP2, band interpolation and Boltzmann transport, 5 runs (18 atoms, 6 bands): from 3 s (28 irreducible k-points) to 8 s (1,095 irreducible k-points) on 4 vCPUs, summing to 21 s.", "Together these used 3.8 vCPU-hours."]}}